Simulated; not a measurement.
{"formula": "Zr2Nb4C3Sb3", "space_group": "C2/c", "property": "electric field gradients and quadrupole couplings", "method": {"name": "r²SCAN", "program": "dft", "known_error": "In our tests on 74 crystals, 83 quadrupole couplings of various elements lay typically 10% from the measured ones, and within 25% four times in five, though small ones can be far off."}, "notes": ["The gradients are for atoms at rest. Vzz is the tensor's principal value of largest size. A coupling is the size of eQVzz/h, for the isotope's tabulated quadrupole moment Q (Stone, IAEA, INDC(NDS)-0833, 2021). A site's number counts its element's sites in the structure's order.", "Spin–orbit coupling is left out, which can move the gradients at and beside Sb. In our tests it moved some heavy elements' by next to nothing, and Bi's in Bi₂Se₃ by over half."], "caution": "Some of these results are doubtful; see the notes after them.", "structure": {"cell": {"a": 10.249, "b": 5.931, "c": 13.57, "beta": 104.55}, "sites": [["Zr", "8f", 0.0517, 0.0824, 0.9072], ["Nb", "8f", 0.1105, 0.4151, 0.0807], ["Nb", "8f", 0.2238, 0.4176, 0.4194], ["C", "4c", 0.25, 0.25, 0], ["C", "8f", 0.0833, 0.2504, 0.4999], ["Sb", "4e", 0, 0.5675, 0.25], ["Sb", "8f", 0.175, 0.092, 0.2499]], "relaxed_in": "r²SCAN", "starting_structure": "a calculated one from the Open Quantum Materials Database"}, "values": {"sites": {"Zr": {"Vzz_1e21_V_per_m2": -0.78, "asymmetry": 0.75, "isotope": "91Zr", "quadrupole_coupling_size_MHz": 3.33, "highest_NQR_line_MHz": 0.918}, "Nb1": {"Vzz_1e21_V_per_m2": 2.87, "asymmetry": 0.53, "isotope": "93Nb", "quadrupole_coupling_size_MHz": 22.2, "highest_NQR_line_MHz": 3.61}, "Nb2": {"Vzz_1e21_V_per_m2": 2.95, "asymmetry": 0.66, "isotope": "93Nb", "quadrupole_coupling_size_MHz": 22.8, "highest_NQR_line_MHz": 3.67}, "C1": {"Vzz_1e21_V_per_m2": 0.33, "asymmetry": 0.21}, "C2": {"Vzz_1e21_V_per_m2": 0.17, "asymmetry": 0.88}, "Sb1": {"Vzz_1e21_V_per_m2": 16.7, "asymmetry": 0.98, "isotope": "121Sb", "quadrupole_coupling_size_MHz": 219, "highest_NQR_line_MHz": 58.2}, "Sb2": {"Vzz_1e21_V_per_m2": 15.9, "asymmetry": 0.97, "Vzz_axis": "at 89° to its shortest bond (to Zr)", "isotope": "121Sb", "quadrupole_coupling_size_MHz": 208, "highest_NQR_line_MHz": 55.4}}}, "ground_state": {"method": "r²SCAN", "program": "dft", "energy_above_hull_meV_per_atom": 59, "magnetic_order": "none"}, "notes_on_the_results": {"notes": ["By Löwdin's projections, Sb1's p orbital along the axis of Vzz holds 1.08 electrons, and the two across it 1.23 each on average; Sb2's p orbital along the axis of Vzz holds 1.09 electrons, and the two across it 1.23 each on average. These counts move charge from anions to cations, so they compare only between sites with like neighbours, and to about 0.03 electron. In our tests an imbalance of under 0.2 electron followed the gradient poorly.", "At Zr, Nb1, Nb2, C1 and C2, a coarser mesh of k-points may change the gradient by up to a quarter, or by 0.04 × 10²¹ V/m² where it is small.", "Where the asymmetry is near 1, Vzz's sign and axis say little."]}, "run_times": {"this_property": ["r²SCAN single point with electric field gradients, 2 runs (24 atoms): 34 s (240 k-points) and 60 s (480 k-points) on 16 vCPUs (Intel Xeon).", "r²SCAN single point (24 atoms, 240 k-points): 60 s on 16 vCPUs (Intel Xeon).", "Together these used 41 vCPU-minutes."]}}